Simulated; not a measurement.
{"series": "Ions by the loss of Me from SiMe2Brₙ, in the gas", "what_changes": "the number of Br ligands, n", "about": "These values are gathered from the members' own records, and the series may have further members that aren't given here. A pair of members is compared in the methods that have both. The methods disagree on it if two put it in opposite orders, each by more than any stated margin, and it's otherwise too close to tell if one is within that margin. Signs are counted likewise. A percentage is null where the mean size is within the margin. Agreement between methods doesn't show that they're right.", "quantities": [{"quantity": "the threshold at 0 K of dissociative attachment, with the electron on what is lost, in eV", "methods_and_checks": ["A threshold is the least energy that an electron has to bring for the parts at rest, with no barrier or resonance calculated, and a negative one means that the step gives out energy. Single points in PySCF, in a triple-zeta basis with diffuse functions (quadruple zeta for CCSD(T)), on ωB97X-D3(BJ) structures, with a shared spin–orbit shift and, unless the value is vertical, zero-point energy. A member may never have been made. Each ion has the lowest form that any start reached. Other isomers weren't searched for, and may lie lower. Thresholds of attachment aren't checked against measurements."], "members": [{"member": "e⁻ + SiMe2 → SiMe + CH3⁻", "ωB97M-V": 3.17, "PBE0-D3(BJ)": 3.13, "r²SCAN-D4": 3.04, "B2GP-PLYP-D3(BJ)": 3.11, "CCSD(T)": 3.08}, {"member": "e⁻ + SiMe2Br → SiMeBr + CH3⁻", "ωB97M-V": 2.23, "PBE0-D3(BJ)": 2.6, "r²SCAN-D4": 2.63, "B2GP-PLYP-D3(BJ)": 2.45, "CCSD(T)": 2.3}, {"member": "e⁻ + SiMe2Br2 → SiMeBr2 + CH3⁻", "ωB97M-V": 3.92, "PBE0-D3(BJ)": 3.82, "r²SCAN-D4": 3.69, "B2GP-PLYP-D3(BJ)": 3.85, "CCSD(T)": 3.85}], "agreement": {"margin": 0.05, "all methods": {"on_each_member's_sign": {"agree": 3, "disagree": 0}, "on_each_pair's_order": {"agree": 3, "disagree": 0}}, "PBE0-D3(BJ) against ωB97M-V": {"on_each_member's_sign": {"agree": 3, "disagree": 0}, "on_each_pair's_order": {"agree": 3, "disagree": 0}, "mean_difference": 0.0767, "mean_absolute_difference_as_percent_of_the_mean_size": 5.5, "mean_absolute_difference_in_changes_between_members_as_percent_of_their_mean_size": 27.8}, "r²SCAN-D4 against ωB97M-V": {"on_each_member's_sign": {"agree": 3, "disagree": 0}, "on_each_pair's_order": {"agree": 3, "disagree": 0}, "mean_difference": 0.0133, "mean_absolute_difference_as_percent_of_the_mean_size": 8.2, "mean_absolute_difference_in_changes_between_members_as_percent_of_their_mean_size": 37.3}, "B2GP-PLYP-D3(BJ) against ωB97M-V": {"on_each_member's_sign": {"agree": 3, "disagree": 0}, "on_each_pair's_order": {"agree": 3, "disagree": 0}, "mean_difference": 0.03, "mean_absolute_difference_as_percent_of_the_mean_size": 3.8, "mean_absolute_difference_in_changes_between_members_as_percent_of_their_mean_size": 17.2}, "CCSD(T) against ωB97M-V": {"on_each_member's_sign": {"agree": 3, "disagree": 0}, "on_each_pair's_order": {"agree": 3, "disagree": 0}, "mean_difference": -0.03, "mean_absolute_difference_as_percent_of_the_mean_size": 2.5, "mean_absolute_difference_in_changes_between_members_as_percent_of_their_mean_size": 9.5}}}, {"quantity": "the threshold at 0 K of dissociative ionisation, in eV", "methods_and_checks": ["A threshold is the least energy that an electron has to bring for the parts at rest, with no barrier or resonance calculated, and a negative one means that the step gives out energy. Single points in PySCF, in a triple-zeta basis with diffuse functions (quadruple zeta for CCSD(T)), on ωB97X-D3(BJ) structures, with a shared spin–orbit shift and, unless the value is vertical, zero-point energy. A member may never have been made. Each ion has the lowest form that any start reached. Other isomers weren't searched for, and may lie lower. The check that follows covers only the members that are marked as within it. On 16 measured thresholds of dissociative ionisation (of halomethanes, three hydrides and three carbonyls), ωB97M-V is off by a mean of 0.25 eV (2.1%), which passes the limit of 3% that was set beforehand, as do its trends."], "members": [{"member": "e⁻ + SiMe2 → SiMe⁺ + CH3 + 2 e⁻", "ωB97M-V": 10.01, "PBE0-D3(BJ)": 10.15, "r²SCAN-D4": 10.08, "B2GP-PLYP-D3(BJ)": 10.01, "CCSD(T)": 10.15}, {"member": "e⁻ + SiMe2Br → SiMeBr⁺ + CH3 + 2 e⁻", "ωB97M-V": 10.76, "PBE0-D3(BJ)": 10.83, "r²SCAN-D4": 10.69, "B2GP-PLYP-D3(BJ)": 10.75, "CCSD(T)": 10.88}, {"member": "e⁻ + SiMe2Br2 → SiMeBr2⁺ + CH3 + 2 e⁻", "ωB97M-V": 11.02, "PBE0-D3(BJ)": 10.95, "r²SCAN-D4": 10.8, "B2GP-PLYP-D3(BJ)": 10.91, "CCSD(T)": 11.05}], "agreement": {"margin": 0.05, "all methods": {"on_each_member's_sign": {"agree": 3, "disagree": 0}, "on_each_pair's_order": {"agree": 3, "disagree": 0}}, "PBE0-D3(BJ) against ωB97M-V": {"on_each_member's_sign": {"agree": 3, "disagree": 0}, "on_each_pair's_order": {"agree": 3, "disagree": 0}, "mean_difference": 0.0467, "mean_absolute_difference_as_percent_of_the_mean_size": 0.9, "mean_absolute_difference_in_changes_between_members_as_percent_of_their_mean_size": 20.8}, "r²SCAN-D4 against ωB97M-V": {"on_each_member's_sign": {"agree": 3, "disagree": 0}, "on_each_pair's_order": {"agree": 3, "disagree": 0}, "mean_difference": -0.0733, "mean_absolute_difference_as_percent_of_the_mean_size": 1.1, "mean_absolute_difference_in_changes_between_members_as_percent_of_their_mean_size": 28.7}, "B2GP-PLYP-D3(BJ) against ωB97M-V": {"on_each_member's_sign": {"agree": 3, "disagree": 0}, "on_each_pair's_order": {"agree": 3, "disagree": 0}, "mean_difference": -0.04, "mean_absolute_difference_as_percent_of_the_mean_size": 0.4, "mean_absolute_difference_in_changes_between_members_as_percent_of_their_mean_size": 10.9}, "CCSD(T) against ωB97M-V": {"on_each_member's_sign": {"agree": 3, "disagree": 0}, "on_each_pair's_order": {"agree": 3, "disagree": 0}, "mean_difference": 0.0967, "mean_absolute_difference_as_percent_of_the_mean_size": 0.9, "mean_absolute_difference_in_changes_between_members_as_percent_of_their_mean_size": 10.9}}}, {"quantity": "the threshold at 0 K of dissociative attachment, with the electron on what remains, in eV", "methods_and_checks": ["A threshold is the least energy that an electron has to bring for the parts at rest, with no barrier or resonance calculated, and a negative one means that the step gives out energy. Single points in PySCF, in a triple-zeta basis with diffuse functions (quadruple zeta for CCSD(T)), on ωB97X-D3(BJ) structures, with a shared spin–orbit shift and, unless the value is vertical, zero-point energy. A member may never have been made. Each ion has the lowest form that any start reached. Other isomers weren't searched for, and may lie lower. Thresholds of attachment aren't checked against measurements."], "members": [{"member": "e⁻ + SiMe2 → SiMe⁻ + CH3", "ωB97M-V": 2.52, "PBE0-D3(BJ)": 2.16, "r²SCAN-D4": 1.91, "B2GP-PLYP-D3(BJ)": 2.31, "CCSD(T)": 2.3}, {"member": "e⁻ + SiMe2Br → SiMeBr⁻ + CH3", "ωB97M-V": 1.41, "PBE0-D3(BJ)": 1.45, "r²SCAN-D4": 1.33, "B2GP-PLYP-D3(BJ)": 1.43, "CCSD(T)": 1.36}, {"member": "e⁻ + SiMe2Br2 → SiMeBr2⁻ + CH3", "ωB97M-V": 1.48, "PBE0-D3(BJ)": 1.49, "r²SCAN-D4": 1.38, "B2GP-PLYP-D3(BJ)": 1.48, "CCSD(T)": 1.46}], "agreement": {"margin": 0.05, "all methods": {"on_each_member's_sign": {"agree": 3, "disagree": 0}, "on_each_pair's_order": {"agree": 2, "disagree": 0, "too_close_to_tell": 1}}, "PBE0-D3(BJ) against ωB97M-V": {"on_each_member's_sign": {"agree": 3, "disagree": 0}, "on_each_pair's_order": {"agree": 2, "disagree": 0, "too_close_to_tell": 1}, "mean_difference": -0.103, "mean_absolute_difference_as_percent_of_the_mean_size": 7.6, "mean_absolute_difference_in_changes_between_members_as_percent_of_their_mean_size": 36.0}, "r²SCAN-D4 against ωB97M-V": {"on_each_member's_sign": {"agree": 3, "disagree": 0}, "on_each_pair's_order": {"agree": 2, "disagree": 0, "too_close_to_tell": 1}, "mean_difference": -0.263, "mean_absolute_difference_as_percent_of_the_mean_size": 14.6, "mean_absolute_difference_in_changes_between_members_as_percent_of_their_mean_size": 47.7}, "B2GP-PLYP-D3(BJ) against ωB97M-V": {"on_each_member's_sign": {"agree": 3, "disagree": 0}, "on_each_pair's_order": {"agree": 2, "disagree": 0, "too_close_to_tell": 1}, "mean_difference": -0.0633, "mean_absolute_difference_as_percent_of_the_mean_size": 4.3, "mean_absolute_difference_in_changes_between_members_as_percent_of_their_mean_size": 20.7}, "CCSD(T) against ωB97M-V": {"on_each_member's_sign": {"agree": 3, "disagree": 0}, "on_each_pair's_order": {"agree": 3, "disagree": 0}, "mean_difference": -0.0967, "mean_absolute_difference_as_percent_of_the_mean_size": 5.4, "mean_absolute_difference_in_changes_between_members_as_percent_of_their_mean_size": 18.0}}}]}